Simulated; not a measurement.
{"formula": "ZrSnF6", "space_group": "P2/c", "property": "point defect", "of": {"defect": "F vacancy", "site": ["F", "4g", 0.1074, 0.1955, 0.0262]}, "method": {"name": "HSE06 supercell at one k-point, with the atoms held where r²SCAN+rVV10 left them after a search in PBEsol, and corrected for its size", "program": "VASP 6.6.1, with our DFT code for the band gap and the permittivities, and pydefect 0.10.1 for the correction", "known_error": "Seven anion vacancies' levels were 0.5 eV from measured ones on average."}, "notes": ["Charges from +1 to −1 were calculated, in a supercell of 96 atoms whose images lie 10.3 Å apart. There, at one mean-value k-point, away from Γ, VASP relaxed nine defect structures with PBEsol, and then, with r²SCAN+rVV10, the best at each charge that the defect held. A relaxation stops, often at its first step in the second functional, once it is predicted to gain under 4 meV more in the first or 8 meV in the second, and that gain is counted. One that runs out of steps may have up to 50 meV left. The size correction (after Kumagai and Oba) uses a static permittivity of 10 to 26 by axis. Of three sites it is on the one that is lowest at a charge of +1, by 0.01 and 0.44 eV in PBEsol. Its other charges were started only there, and on another site its levels may differ.", "Only the nearest neighbours are listed, so longer bonds may be left out.", "The remaining notes are on the crystal's structure and ground state.", "The gap of a halide in r²SCAN+rVV10 is typically 25 to 35% too narrow, by our tests."], "caution": "Some of these results are doubtful; see the notes after them.", "structure": {"cell": {"a": 6.614, "b": 5.128, "c": 7.319, "beta": 120.01}, "sites": [["Zr", "2e", 0, 0.02, 0.25], ["Sn", "2f", 0.5, 0.5294, 0.25], ["F", "4g", 0.1074, 0.1955, 0.0262], ["F", "4g", 0.2351, 0.3075, 0.4157], ["F", "4g", 0.3083, 0.1689, 0.8099]], "relaxed_in": "r²SCAN+rVV10", "starting_structure": "a measured one from the Crystallography Open Database"}, "values": {"host_band_gap_eV": 5.03, "stable_charges": [1, -1], "further_charges_may_be_stable": true, "transition_levels": [{"charges": "+1/-1", "above_valence_band_eV": 4.04, "below_conduction_band_eV": 0.99}]}, "ground_state": {"method": "r²SCAN+rVV10", "program": "our DFT code", "energy_above_hull_meV_per_atom": 0, "magnetic_order": "none"}, "notes_on_the_results": {"notes": ["VASP then ran HSE06 on three of the defect's structures and on the perfect cell, with the atoms held. Those are the states that were stable in r²SCAN or might become so, and the hybrid hasn't tested any other charge. The valence-band top is the perfect cell's highest level, moved by r²SCAN's step from its k-point to the true top, and the gap of 5.0 eV is HSE06's by our DFT code. These values leave out spin–orbit coupling, which narrows the ground state's gap by 0.04 eV.", "As the Fermi level rises through the gap, the defect's charge seems to go from +1 to −1. (+1/−1) lies 4.04 eV above the valence-band top and 0.99 eV below the conduction-band bottom. It takes more than one electron at once (negative U), and there the charge 0 lies 0.37 eV higher.", "Counting from the valence-band top, the study from r²SCAN+rVV10's energies, in the same gap, has (+1/0) at 3.49 eV; (0/−1) unsettled at 4.25 eV. That study's energy at a charge of 0 isn't plain r²SCAN's, whose self-interaction tends to spread a carrier. The trapped electron's energy is taken from its orbital, as calculated in the same structure without that carrier.", "At a charge of +1, its 2 nearest Zr (at first 2.09 to 2.27 Å away) move about 0.2 Å outwards, and its 2 nearest F (at first 2.37 to 2.53 Å away) move about 0.5 Å inwards. At a charge of −1, one Sn atom nearby moves 1.2 Å towards the site, and then has 4 F at 2.32 to 2.55 Å.", "With self-interaction taken out, the study in r²SCAN traps an electron 1.54 eV from the conduction-band bottom, at a charge of 0. Methods can differ by half an eV or more on such a carrier, even on one structure.", "The study in r²SCAN has these doubts, which the hybrid hasn't tested. A separate search, for the crystal's doping limits, found this defect lower, with a formation energy at the valence-band top of 5.69 eV at a charge of −1, though perhaps on another site. So a stable charge or a level may be missing or wrong here.", "HSE06 often makes so wide a gap too narrow, by a few tenths of an eV or, in the widest, by over 2 eV, so levels may lie further from one edge or both than is given, and one just inside the true gap may be missed.", "The remaining notes are on the crystal's structure and ground state.", "Only estimates put some other structures of this formula higher, so one may still be lower. They rest partly on a stored DFT result in our DFT code's r²SCAN, shifted by a fit to the scale of our DFT code's r²SCAN+rVV10, and partly on a structure that a learned potential relaxed, and DFT didn't."]}, "run_times": {"this_property": ["Our DFT code, r²SCAN single point (16 atoms, 48 k-points): 8 s on 4 vCPUs (AMD EPYC).", "Our DFT code, r²SCAN single point (16 atoms, 180 k-points): 6 s on 16 vCPUs (AMD EPYC).", "Our DFT code, r²SCAN single point with band energies (16 atoms, 48 k-points, bands at 103 k-points): 12 s on 16 vCPUs (Intel Xeon).", "Our DFT code, r²SCAN single point with band energies, 2 runs (16 atoms, 48 k-points): 11 s (bands at 18 k-points) and 12 s (bands at 33 k-points) on 4 vCPUs (AMD EPYC).", "Our DFT code, HSE06 single point with band energies (16 atoms, 30 k-points, bands at 2 k-points): 53 s on 16 vCPUs (AMD EPYC).", "Our DFT code, r²SCAN single point with band energies (16 atoms, 96 k-points, bands at 4 k-points): 9 s on 4 vCPUs (AMD EPYC).", "Our DFT code, r²SCAN DFPT Γ-point phonons, permittivity and Born charges with their ground state (16 atoms, 48 k-points, further k-points of its own for the field's response): 30 s on 16 vCPUs (AMD EPYC).", "pydefect, finite-size charge corrections, 17 runs: 2 to 7 s each on 4 vCPUs, summing to 48 s.", "Its runs, timed or not, include those on the perfect crystal, and the semilocal search for the defect's structures."]}}